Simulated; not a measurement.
{"formula": "Co5NiPt2", "space_group": "Pbam", "property": "magnetic ground state among collinear orders", "method": {"name": "r²SCAN", "program": "dft", "known_error": "On metals of V to Ni other than oxides and halides in our tests, it told rightly whether a magnet has a net moment or is an antiferromagnet in 82 of 96, made strong magnets' net moments 14% too large on average, and gave moments to 13 of 22 that have no magnetic order. Its competing phases and elements may have used any of our builds. Put on one zero, their energies agreed within 0.13 meV per atom in nine of ten, but about one magnetic run in fifty ended in another state."}, "notes": ["The moments are spins alone, and a site's is that within a sphere whose radius is about 0.4 of its atom's shortest bond.", "A label such as Co1 counts that element's sites, in the structure's order.", "The values with spin–orbit coupling rest on a further run, with no atom moved and the spins started along c. All the others leave it out.", "Moments that are too large can reverse the polarisation's sign, as they do in iron.", "r²SCAN puts the magnetic metals Cr, Fe and Co too low in energy beside many of their compounds, so one that has been made can seem unstable, most of all where that element is among its competing phases.", "In our tests r²SCAN made most magnetic metals' net moments too large, a few by over half. A weak moment can be several times too large, and even a large one may not be real."], "caution": "Some of these results are doubtful; see the notes after them.", "structure": {"cell": {"a": 5.169, "b": 10.349, "c": 3.615}, "sites": [["Co", "2a", 0, 0, 0], ["Co", "4g", 0.0032, 0.247, 0], ["Co", "4h", 0.2437, 0.8736, 0.5], ["Ni", "2c", 0, 0.5, 0], ["Pt", "4h", 0.2423, 0.6231, 0.5]], "relaxed_in": "r²SCAN", "starting_structure": "a calculated one from the Alexandria database"}, "values": {"magnetic_order": "ferromagnetic", "kind_of_order_is_decided_in_this_method": true, "net_moment_μB_per_formula_unit": 11.31, "magnetisation_T": 1.36, "site_moments_μB": {"Co1": 2.11, "Co2": 2.08, "Co3": 2.11, "Ni": 0.88, "Pt": 0.33}, "spin_polarisation_at_fermi_level_percent": -66, "with_spin_orbit": {"sizes_of_spin_moments_μB": {"Co": 2.1, "Ni": 0.87, "Pt": 0.34}, "net_spin_moment_μB_per_formula_unit": 11.32}, "without_it_on_the_same_k_points": {"sizes_of_spin_moments_μB": {"Co": 2.11, "Ni": 0.88, "Pt": 0.34}, "net_spin_moment_μB_per_formula_unit": 11.36}, "list_of_orders": [{"order": "parallel spins", "energy_meV_per_magnetic_atom": 0}, {"order": "spins opposed in none of the Co2–Co3 pairs at 2.54 Å, all of the Co1–Co2 pairs at 2.55 Å, none of the Co2–Co2 pairs at 2.58 Å and none of the Co3–Co3 pairs at 3.63 Å", "energy_meV_per_magnetic_atom": 137}, {"order": "spins opposed in none of the Co2–Co3 pairs at 2.54 Å, all of the Co1–Co2 pairs at 2.55 Å, none of the Co2–Co2 pairs at 2.58 Å and none of the Co3–Co3 pairs at 3.63 Å (0.7 μB on Ni)", "energy_meV_per_magnetic_atom": 139}, {"order": "spins opposed in all of the Co2–Co3 pairs at 2.54 Å, all of the Co1–Co2 pairs at 2.55 Å, all of the Co2–Co2 pairs at 2.58 Å and 2/5 of the Co3–Co3 pairs at 3.63 Å", "energy_meV_per_magnetic_atom": 180}]}, "ground_state": {"method": "r²SCAN", "program": "dft", "energy_above_hull_meV_per_atom": 36}, "notes_on_the_results": {"notes": ["By their coarse meshes of k-points, the list's energies can be several meV off.", "The polarisation is averaged over about 0.1 eV, and is negative since it favours the minority spin.", "This is the lowest state found from 38 collinear starts. The list's distances and energies, per Co or Ni atom, are from rougher runs with fewer k-points, on the structure relaxed from parallel spins. With the two compared states relaxed and with the full k-points, the best other state lies 144 meV per Co or Ni atom higher. The list leaves out further states, from +148 up."]}}